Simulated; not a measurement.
{"formula": "Fe4Co8GaSi3", "space_group": "R-3m", "property": "orbital make-up of the electronic states", "method": {"name": "r²SCAN, with Löwdin's projections of the states", "program": "our DFT code", "known_error": "In our tests on 61 crystals, our DFT code and VASP agreed within 0.05 eV on a centre and 1 point on a share nine times in ten, but another choice of orbitals often changes a share by 10 to 60% of itself, and typically moves a centre by 0.1 eV, or by 0.3 for an early metal's d and 0.7 for a metal's p."}, "notes": ["Our DFT code projects the states on free atoms' orbitals, made orthogonal by Löwdin's method, and our own script averages over energy, so counts and shares are approximate.", "A shell's centre is the mean energy of the middle 80% of its filled states, over all its element's atoms, and its marks are the means around their 10% and 90% points. Its count includes its share of the bonds, so a formally empty shell has one too.", "Energies are from the Fermi level, and states are counted down to −12 eV, or −17 for Ga 4s, Ga 4p and Si 3p. A shell may have gaps between its marks, so its centre is a mean and needn't be a level. Weight in a distant band can pull a mark far out, and the centre too.", "Densities of states are of both spins, and are converged to about 5%, except beside narrow peaks and in dips. Those at the Fermi level are averaged over about 0.1 eV, so beside a steep edge they take in its tail.", "The rest of the states lies in shells that aren't named, such as most elements' outer s, or in no orbital, as between the atoms. Most metals' empty p shells aren't projected on, so their neighbours' counts and shares take in part of that weight.", "The remaining notes are on the crystal's structure and ground state.", "r²SCAN can give a metal moments that are too large, or that the real one lacks, and can choose the wrong order."], "values": {"filled_shells": {"Fe 3d": {"electrons_per_atom": 6.6, "centre_eV": -3.8, "lower_mark_eV": -5.8, "upper_mark_eV": -2.1}, "Co 3d": {"electrons_per_atom": 7.9, "centre_eV": -2.75, "lower_mark_eV": -5.0, "upper_mark_eV": -1.2}, "Ga 4s": {"electrons_per_atom": 1.3, "centre_eV": -8.17, "lower_mark_eV": -10.0, "upper_mark_eV": -3.7}, "Ga 4p": {"electrons_per_atom": 2.9, "centre_eV": -4.35, "lower_mark_eV": -7.3, "upper_mark_eV": -1.5}, "Si 3p": {"electrons_per_atom": 3.3, "centre_eV": -5.09, "lower_mark_eV": -7.4, "upper_mark_eV": -1.7}}, "states_at_the_fermi_level_per_eV_per_atom": 0.15, "mean_states_per_eV_per_atom_in_ranges_from_the_fermi_level": {"−1.5 to 0 eV": 0.55, "−0.3 to 0 eV": 0.16, "0 to 0.3 eV": 0.15, "0 to 1.5 eV": 0.93}, "shares_at_the_fermi_level_percent": {"Co 3d": 36, "Si 3p": 24, "Fe 3d": 10, "Ga 4p": 8, "Ga 4s": 1, "the rest": 21}, "states_at_the_fermi_level_per_eV_per_atom_of_its_element": {"Fe 3d": 0.06, "Co 3d": 0.11, "Ga 4s": 0.032, "Ga 4p": 0.19, "Si 3p": 0.19}}, "structure": {"cell": {"a": 3.971, "c": 38.906}, "sites": [["Fe", "6c", 0, 0, 0.1253], ["Fe", "6c", 0, 0, 0.3751], ["Co", "6c", 0, 0, 0.0643], ["Co", "6c", 0, 0, 0.1875], ["Co", "6c", 0, 0, 0.311], ["Co", "6c", 0, 0, 0.4381], ["Ga", "3a", 0, 0, 0], ["Si", "3b", 0, 0, 0.5], ["Si", "6c", 0, 0, 0.2498]], "relaxed_in": "r²SCAN", "starting_structure": "a calculated one from the Materials Project"}, "ground_state": {"method": "r²SCAN", "program": "our DFT code", "energy_above_hull_meV_per_atom": 0, "magnetic_order": "ferromagnetic"}, "notes_on_the_results": {"notes": ["Within 1.5 eV of the Fermi level the density of states, per eV and atom and averaged over about 0.1 eV, is highest (1.69) at +0.90 eV. Within 1.5 eV of the Fermi level it is lowest (0.15) at +0.10 eV."]}, "run_times": {"this_property": ["Our DFT code, r²SCAN single point with density of states (16 atoms, 10×10×10 k-mesh, 19×19×19 k-mesh for the density of states, spin-polarised): 3.4 min on 16 vCPUs (AMD EPYC)."]}}